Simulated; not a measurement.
{"formula": "Mg2Rh4GaSn", "space_group": "P4/mmm", "property": "orbital make-up of the electronic states", "method": {"name": "r²SCAN, with Löwdin's projections of the states", "program": "our DFT code", "known_error": "In our tests on 61 crystals, our DFT code and VASP agreed within 0.05 eV on a centre and 1 point on a share nine times in ten, but another choice of orbitals often changes a share by 10 to 60% of itself, and typically moves a centre by 0.1 eV, or by 0.3 for an early metal's d and 0.7 for a metal's p."}, "notes": ["Our DFT code projects the states on free atoms' orbitals, made orthogonal by Löwdin's method, and our own script averages over energy, so counts and shares are approximate.", "A shell's centre is the mean energy of the middle 80% of its filled states, over all its element's atoms, and its marks are the means around their 10% and 90% points. Its count includes its share of the bonds, so a formally empty shell has one too.", "Energies are from the Fermi level, and states are counted down to −12 eV, or −17 for Ga 4s, Ga 4p, Sn 5s and Sn 5p. A shell may have gaps between its marks, so its centre is a mean and needn't be a level. Weight in a distant band can pull a mark far out, and the centre too.", "Densities of states are of both spins, and are converged to about 5%, except beside narrow peaks and in dips. Those at the Fermi level are averaged over about 0.1 eV, so beside a steep edge they take in its tail.", "The rest of the states lies in shells that aren't named, such as most elements' outer s, or in no orbital, as between the atoms. Most metals' empty p shells aren't projected on, so their neighbours' counts and shares take in part of that weight.", "These states are calculated without spin–orbit coupling, which would split Sn 5p."], "structure": {"cell": {"a": 4.361, "c": 6.174}, "sites": [["Mg", "1a", 0, 0, 0], ["Mg", "1d", 0.5, 0.5, 0.5], ["Rh", "4i", 0, 0.5, 0.2578], ["Ga", "1b", 0, 0, 0.5], ["Sn", "1c", 0.5, 0.5, 0]], "relaxed_in": "r²SCAN", "starting_structure": "a calculated one from the Open Quantum Materials Database"}, "values": {"filled_shells": {"Rh 4d": {"electrons_per_atom": 8.6, "centre_eV": -2.51, "lower_mark_eV": -4.5, "upper_mark_eV": -1.2}, "Ga 4s": {"electrons_per_atom": 1.2, "centre_eV": -7.32, "lower_mark_eV": -8.2, "upper_mark_eV": -3.3}, "Ga 4p": {"electrons_per_atom": 2.4, "centre_eV": -3.67, "lower_mark_eV": -5.7, "upper_mark_eV": -1.2}, "Sn 5s": {"electrons_per_atom": 1.3, "centre_eV": -8.7, "lower_mark_eV": -9.8, "upper_mark_eV": -4.0}, "Sn 5p": {"electrons_per_atom": 2.8, "centre_eV": -4.25, "lower_mark_eV": -5.8, "upper_mark_eV": -1.5}}, "states_at_the_fermi_level_per_eV_per_atom": 0.19, "mean_states_per_eV_per_atom_in_ranges_from_the_fermi_level": {"−1.5 to 0 eV": 0.69, "−0.3 to 0 eV": 0.23, "0 to 0.3 eV": 0.15, "0 to 1.5 eV": 0.36}, "shares_at_the_fermi_level_percent": {"Rh 4d": 68, "Sn 5p": 9, "Ga 4p": 8, "Sn 5s": 2, "Ga 4s": 2, "the rest": 12}, "states_at_the_fermi_level_per_eV_per_atom_of_its_element": {"Rh 4d": 0.26, "Ga 4s": 0.027, "Ga 4p": 0.12, "Sn 5s": 0.028, "Sn 5p": 0.14}}, "ground_state": {"method": "r²SCAN", "program": "our DFT code", "energy_above_hull_meV_per_atom": 0, "magnetic_order": "none"}, "notes_on_the_results": {"notes": ["Within 1.5 eV of the Fermi level the density of states, per eV and atom and averaged over about 0.1 eV, is highest (1.84) at the lower end of that range. Within 1.5 eV of the Fermi level it is lowest (0.15) at +0.15 eV."]}, "run_times": {"this_property": ["Our DFT code, r²SCAN single point with density of states (8 atoms, 384 k-points, 2,475-point k-mesh for the density of states): 34 s on 4 vCPUs (AMD EPYC)."]}}